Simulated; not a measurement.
{"formula": "AgZnPS4", "space_group": "Pna2_1", "property": "band gap", "method": {"name": "HSE06, without phonons or spin–orbit coupling, but for the values that name the coupling", "program": "dft", "known_error": "In our tests on 80 compounds of Cu or Ag, HSE06 missed the measured gap by 0.35 eV on average, and was usually too narrow."}, "notes": ["HSE06's band edges were sought on its k-mesh, at points where the ground state's bands lie at or near their edges, and where its own levels pointed to a narrower gap. So a place that symmetry doesn't fix is usually taken from those bands, and is only rough.", "Coordinates of k are in the reciprocal axes of the conventional cell."], "structure": {"cell": {"a": 12.589, "b": 7.609, "c": 6.117}, "sites": [["Ag", "4a", 0.0731, 0.2195, 0], ["Zn", "4a", 0.1589, 0.4846, 0.4966], ["P", "4a", 0.0952, 0.7314, 0.9945], ["S", "4a", 0.0624, 0.2326, 0.4133], ["S", "4a", 0.113, 0.7482, 0.3295], ["S", "4a", 0.168, 0.9465, 0.8549], ["S", "4a", 0.1696, 0.5099, 0.881]], "relaxed_in": "r²SCAN", "starting_structure": "a measured one from the Crystallography Open Database"}, "values": {"band_gap_eV": 3.4, "gap_type": "indirect", "valence_top_at": "Γ", "conduction_bottom_at": "near k = (0, 0, 0.24)", "least_direct_gap_eV": 3.47, "least_direct_gap_at": "Γ", "band_gap_with_spin_orbit_eV": 3.39}, "measured": ["The measured optical gap is 2.76 eV, at an unstated temperature, taken here to be of the form with space group Pna2_1 (quoted by Zhou et al., Inorganic Chemistry Frontiers, 2022).", "A measured optical gap includes the effect of vibrations, which usually narrow it, by as much as 1 eV in the widest gaps. The exciton's binding lowers it too, and only some calculations include that. It can lie above a calculated one where the gap is indirect or forbidden, or where it is read from a Tauc plot, which depends on the kind of transition that is assumed."], "ground_state": {"method": "r²SCAN", "program": "dft", "energy_above_hull_meV_per_atom": 0, "band_gap_eV": 2.64, "magnetic_order": "none"}, "notes_on_the_results": {"notes": ["At their nearest, the two edges' k-points lie 0.25 Å⁻¹ apart.", "The gap with spin–orbit coupling is HSE06's, less the 0.01 eV that the coupling takes from the gap in r²SCAN on this structure."]}, "run_times": {"this_property": ["HSE06 single point with band energies (28 atoms, 18 k-points, bands at 5 k-points): 48 s on 32 vCPUs (AMD EPYC).", "r²SCAN+SOC single point with band energies (28 atoms, 18 k-points, with a search for the band edges over many further k-points): 1.9 min on 16 vCPUs (AMD EPYC).", "Together these used 56 vCPU-minutes.", "Of these, the runs added for a study of the band edges with spin–orbit coupling (methods run: r²SCAN+SOC) used 30 vCPU-minutes.", "A calculation may also rest on runs that weren't added for it."]}}